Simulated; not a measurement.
{"title": "The residual resistivity of CuAl2 (θ phase) with B between the sites, 6.2 for each 100 of all its sites", "composition, at.%": {"Cu": 31.4, "Al": 62.8, "B": 5.8}, "the perfect crystal": "CuAl2 (θ phase), I4/mcm (140)", "series": ["The residual resistivity of CuAl2 (θ phase) with B between the sites", "The residual resistivity of CuAl2 (θ phase) with defects, about 6 for each 100 of all the crystal's sites", "The residual resistivity of conductors with B between the sites, about 6 for each 100 of all the crystal's sites"], "method": "The Kubo–Greenwood formula, summed by our own script on the levels and velocities of plane-wave PAW DFT in VASP 6.6.1, in r²SCAN, PBEsol and LDA, all on structures that PBEsol relaxed at 520 eV on 2×2×2 k-points. Each method has one self-consistent run on each cell, on 8 other inequivalent k-points, at 400 eV, with a Gaussian smearing of 0.1 eV and the PBE PAW datasets B, Al and Cu. The runs have no spin, and no moments were tried. A periodic cell conducts perfectly by itself, so each one's conductivity, as a mean over directions, was summed with an added scattering rate η of 0.1 to 0.5 eV (a Lorentzian's half width), and fitted to 1/(ρ + aη) + cη. The result is the cells' mean ρ, and the extrapolation is our own. The atoms are at rest, so it leaves out phonons, as well as grain boundaries, surfaces, spin–orbit coupling and localisation beyond the cell.", "structures found by": "Three supercells of different shapes each had 70 Cu and 140 Al sites. In each, 13 B atoms were put at random, but at least 2.45 Å apart, on images of one place. That place is the lowest that the learned potential PET-MAD found for a lone one, by relaxing it from 8 holes and points between neighbours. Each cell was shaken and relaxed on PET-MAD, and PBEsol then relaxed its atoms and its cell. The disorder is frozen in, and wasn't annealed. We didn't calculate whether the crystal would hold so much, or would hold it in this form, so a real film may instead have other defects, clusters or a second phase.", "our tests": "We compared about 680 of our results with about 3 defects for each 100 sites, in PBEsol, with the dilute limit by another method and program, which they needn't match exactly. In hosts with ample carriers, about 530 defects with no spin gave a median of 0.99 times that limit, with four fifths between 0.78 and 1.22 times, and all between 0.3 and 2.5. Another 70 weak scatterers, whose limit is under 5 µΩ·cm, gave 0.8 to 2.3 times, and 34 that were run with spin 0.2 to 1.9. In semimetals and other hosts with few carriers, 46 gave 0.1 to 3.3 times. That leaves out the cases that we call unresolved and ten whose guests lay in another place, and no larger amount was compared. The functionals share these errors, so their spread is no bound on them.", "lab check": "This method narrowly passed its lab check on crystals. r²SCAN (or PBEsol, for three with moments) was off by a factor of 1.32 on average, where our limit for passing is 1.35, against the measured residual resistivities of 21 crystals with 2 to 26% of vacancies or solutes. It gave 0.6 to 1.3 times the measured value, but 3.5 times for one nitride whose perfect crystal is unstable. It put in the right order all ten pairs that differ only in amount, and whose measured values differ by over 20%. None had interstitials or exchanged atoms, and none was of NiAl, TiN, Ru, Mo, Rh or Ir.", "results": {"r²SCAN": {"the residual resistivity, in µΩ·cm": 34.5, "the same from each cell alone, µΩ·cm": [35.9, 32.0, 35.6], "the same from η of 0.2 to 0.6 eV, µΩ·cm": 36.5, "the same for the perfect crystal, which should give zero, µΩ·cm": 0.8, "states at the Fermi level, per eV and atom": 0.27, "the perfect crystal's states there": 0.29}, "PBEsol": {"the residual resistivity, in µΩ·cm": 32.3, "the same from each cell alone, µΩ·cm": [33.9, 30.3, 32.6], "the same from η of 0.2 to 0.6 eV, µΩ·cm": 34.3, "the same for the perfect crystal, which should give zero, µΩ·cm": 0.7, "states at the Fermi level, per eV and atom": 0.29, "the perfect crystal's states there": 0.31}, "LDA": {"the residual resistivity, in µΩ·cm": 32.0, "the same from each cell alone, µΩ·cm": [33.6, 30.2, 32.1], "the same from η of 0.2 to 0.6 eV, µΩ·cm": 34.1, "the same for the perfect crystal, which should give zero, µΩ·cm": 0.7, "states at the Fermi level, per eV and atom": 0.29, "the perfect crystal's states there": 0.31}}, "the methods' range, as % of their mean": 8, "the resistivity over the number of defects for each 100 of all the sites, µΩ·cm": {"r²SCAN": 5.6, "PBEsol": 5.2, "LDA": 5.2}, "each element's rough share of the states at the Fermi level within the atoms' spheres, in r²SCAN, %": {"Cu": 52, "Al": 41, "B": 7}, "cells with as many guests that began elsewhere (each has its own random arrangements)": {"begun at the place that a DFT search chose": {"r²SCAN": {"their mean energy over these cells', eV for each guest": -0.25, "the residual resistivity, in µΩ·cm": 40.8}, "PBEsol": {"their mean energy over these cells', eV for each guest": -0.24, "the residual resistivity, in µΩ·cm": 38.1}, "LDA": {"their mean energy over these cells', eV for each guest": -0.26, "the residual resistivity, in µΩ·cm": 37.8}}}, "the relaxed cells, in PBEsol": {"density, g/cm³": 4.43, "the perfect crystal's density, g/cm³": 4.5, "swelling over the perfect crystal with as many sites, % by volume (unsure by 0.5 points or more)": 3.2, "a guest's mean number of host atoms within 1.25 times its distance from the second nearest": {"Al": 4.9, "Cu": 2.7}, "the largest principal strain of any cell against the perfect crystal, at equal volumes, % (unsure by up to 2 points)": 2.5, "rms move of the atoms from their sites, Å": 0.24, "shortest and typical distance from an atom of the first element to the nearest of the second, Å": {"B–B": [3.37, 3.61], "B–Cu": [2.08, 2.25], "B–Al": [2.04, 2.09], "Cu–Cu": [2.34, 2.44], "Cu–Al": [2.38, 2.5], "Al–Al": [2.52, 2.72]}}, "the first cell": {"vectors, Å": [[-12.011, -5.944, 4.895], [-6.145, 12.123, -4.95], [-2.976, -9.007, -12.286]], "atoms, Å": [["B", -6.62, -3.56, -13.34], ["B", -12.87, 7.92, -2.6], ["B", -15.61, -5.26, -8.49], ["B", -7.13, 4.0, -4.82], ["B", -9.84, -10.98, -7.37], ["B", -7.02, -1.89, -4.93], ["B", -5.43, -4.36, -9.83], ["B", -12.9, 4.3, -9.81], ["B", -16.01, -6.92, -4.96], ["B", -10.29, -6.54, -9.78], ["B", -11.11, 2.09, -14.81], ["B", -8.25, 5.25, -8.1], ["B", -10.98, -9.79, -4.39], ["Al", -17.08, -1.91, -9.93], ["Al", -16.03, -6.93, -7.26], ["Al", -16.09, -4.85, -10.43], ["Al", -17.1, -3.8, -7.36], ["Al", -13.85, 1.09, -12.25], ["Al", -13.02, -3.79, -9.93], ["Al", -12.94, -1.93, -12.33], ["Al", -13.91, -1.02, -9.82], ["Al", -4.97, -7.9, -9.82], ["Al", -9.91, -0.87, -12.3], ["Al", -9.57, 0.7, -14.75], ["Al", -11.13, 2.25, -12.37], ["Al", -13.89, -4.77, -7.32], ["Al", -13.02, -9.85, -5.05], ["Al", -13.11, -7.74, -7.39], ["Al", -13.89, -6.8, -4.84], ["Al", -11.06, -1.82, -9.8], ["Al", -10.05, -6.96, -7.47], ["Al", -10.33, -4.46, -9.81], ["Al", -11.11, -3.74, -7.27], ["Al", -7.96, 1.07, -12.34], ["Al", -7.54, -4.3, -9.78], ["Al", -7.08, -1.79, -12.23], ["Al", -8.15, -0.84, -9.76], ["Al", -8.19, -4.96, -7.21], ["Al", -13.06, 2.12, -9.78], ["Al", -7.07, -8.1, -7.17], ["Al", -8.51, -6.71, -4.93], ["Al", -5.66, -2.26, -9.66], ["Al", -3.94, -6.97, -7.42], ["Al", -3.52, -5.19, -9.78], ["Al", -5.08, -4.02, -7.5], ["Al", -11.11, -7.73, -4.91], ["Al", -16.05, -0.89, -7.45], ["Al", -15.79, 0.74, -9.99], ["Al", -17.22, 2.27, -7.17], ["Al", -14.13, 1.07, -7.38], ["Al", -13.03, -3.82, -4.84], ["Al", -13.05, -1.88, -7.35], ["Al", -14.14, -0.8, -4.9], ["Al", -10.81, 4.2, -9.87], ["Al", -10.04, -0.77, -7.32], ["Al", -9.96, 1.14, -9.79], ["Al", -11.09, 2.24, -7.35], ["Al", -1.99, -5.02, -7.42], ["Al", -7.0, 2.09, -9.84], ["Al", -18.98, -1.89, -7.52], ["Al", -8.18, 5.23, -10.25], ["Al", -11.16, -1.87, -4.87], ["Al", -9.96, -6.88, -2.39], ["Al", -10.15, -4.69, -4.85], ["Al", -11.08, -3.83, -2.36], ["Al", -8.09, 1.11, -7.38], ["Al", -7.02, -4.04, -4.87], ["Al", -6.97, -2.06, -7.26], ["Al", -8.58, -0.48, -4.77], ["Al", -17.12, -1.89, -4.99], ["Al", -3.96, -0.91, -7.4], ["Al", -16.05, -4.75, -4.91], ["Al", -4.97, 1.94, -7.36], ["Al", -4.88, -1.95, -4.91], ["Al", -10.23, 5.21, -7.26], ["Al", -4.01, -5.0, -4.98], ["Al", -5.05, -3.94, -2.49], ["Al", -14.07, -4.95, -2.39], ["Al", -19.14, 2.2, -5.01], ["Al", -13.02, -7.89, -2.37], ["Al", -2.08, -0.95, -4.89], ["Al", -17.2, 4.11, -4.98], ["Al", -16.08, -0.87, -2.53], ["Al", -16.11, 1.03, -4.94], ["Al", -17.25, 2.11, -2.55], ["Al", -8.07, -4.96, -2.44], ["Al", -13.09, 2.19, -4.92], ["Al", -13.1, 4.06, -7.46], ["Al", -14.22, 5.14, -4.96], ["Al", -14.17, 1.04, -2.49], ["Al", -12.99, -3.9, 0.01], ["Al", -12.99, -1.93, -2.46], ["Al", -14.1, -0.9, -0.05], ["Al", -11.19, 4.15, -4.88], ["Al", -10.06, -0.82, -2.36], ["Al", -10.3, 1.42, -4.89], ["Al", -11.14, 2.19, -2.38], ["Al", -8.19, 7.25, -7.35], ["Al", -7.11, 1.89, -4.88], ["Al", -6.82, 3.78, -7.33], ["Al", -8.54, 5.55, -4.82], ["Al", -11.13, -1.95, -0.03], ["Al", -16.35, 4.92, -2.49], ["Al", -10.0, -5.02, -0.03], ["Al", -11.17, -3.95, 2.43], ["Al", -8.1, 1.07, -2.36], ["Al", -6.97, -3.9, 0.01], ["Al", -6.93, -2.06, -2.42], ["Al", -8.09, -0.94, -0.01], ["Al", -5.03, 3.83, -5.14], ["Al", -4.01, -0.93, -2.46], ["Al", -4.01, 0.91, -4.89], ["Al", -5.05, 1.99, -2.43], ["Al", -2.1, 0.99, -2.43], ["Al", -7.08, 8.1, -4.96], ["Al", -0.98, -2.06, -2.47], ["Al", -2.14, -0.83, -0.04], ["Al", -14.66, 6.86, -2.59], ["Al", -13.06, 2.14, -0.08], ["Al", -13.12, 4.04, -2.53], ["Al", -14.3, 5.18, -0.26], ["Al", -5.02, -2.0, -0.08], ["Al", -10.07, 5.19, -2.45], ["Al", -10.3, 7.37, -5.03], ["Al", -10.79, 8.12, -2.49], ["Al", -14.07, -4.91, -12.38], ["Al", -13.23, -10.08, -9.85], ["Al", -10.06, 1.03, 0.04], ["Al", -14.22, -6.75, -9.74], ["Al", -8.01, 7.07, -2.44], ["Al", -7.01, 2.07, 0.11], ["Al", -6.96, 3.91, -2.42], ["Al", -11.06, -3.84, -12.4], ["Al", -17.16, 4.04, -0.03], ["Al", -4.12, 4.95, -2.98], ["Al", -16.11, 0.97, -0.16], ["Al", -7.88, -1.16, -14.83], ["Al", -11.27, -8.37, -9.97], ["Al", -16.12, -0.98, -12.54], ["Al", -9.96, -11.08, -9.78], ["Al", -11.53, -9.74, -7.59], ["Al", -8.12, -5.03, -12.36], ["Al", -7.09, -9.98, -9.84], ["Al", -4.07, 1.05, -0.05], ["Al", -8.17, -7.08, -9.77], ["Al", -17.19, -8.1, -9.71], ["Al", -4.03, -6.99, -12.29], ["Al", -13.03, -1.99, 2.41], ["Al", -4.97, -4.02, -12.05], ["Al", -14.12, -11.01, -7.37], ["Al", -18.98, -3.86, -9.94], ["Al", -19.15, -1.93, -12.38], ["Al", -19.97, -0.97, -9.93], ["Cu", -17.83, -5.84, -8.64], ["Cu", -6.0, 0.02, -10.98], ["Cu", -15.05, -2.8, -11.21], ["Cu", -15.1, -3.04, -8.69], ["Cu", -11.89, 0.17, -13.57], ["Cu", -11.93, 0.16, -11.07], ["Cu", -15.0, -8.8, -6.12], ["Cu", -14.94, -8.84, -3.73], ["Cu", -12.02, -5.87, -8.63], ["Cu", -12.03, -5.81, -6.14], ["Cu", -9.06, -2.86, -11.07], ["Cu", -9.05, -2.85, -8.47], ["Cu", -9.42, -9.16, -6.13], ["Cu", -15.23, 3.07, -8.65], ["Cu", -6.15, -6.09, -8.55], ["Cu", -6.07, -6.0, -6.13], ["Cu", -18.0, 0.32, -8.76], ["Cu", -18.09, 0.14, -6.26], ["Cu", -15.05, -2.83, -6.14], ["Cu", -15.03, -2.88, -3.68], ["Cu", -12.01, 0.17, -8.57], ["Cu", -12.12, 0.17, -6.11], ["Cu", -9.04, 3.06, -11.15], ["Cu", -8.98, 3.23, -8.57], ["Cu", -12.01, -5.84, -3.6], ["Cu", -12.03, -5.92, -1.18], ["Cu", -9.02, -2.74, -6.02], ["Cu", -9.01, -2.81, -3.62], ["Cu", -6.05, 0.0, -8.56], ["Cu", -6.1, -0.03, -6.12], ["Cu", -6.03, -6.03, -3.7], ["Cu", -12.23, 6.15, -6.19], ["Cu", -3.08, -3.0, -6.22], ["Cu", -3.02, -3.02, -3.72], ["Cu", -6.28, 6.01, -8.65], ["Cu", -6.19, 5.99, -6.2], ["Cu", -15.1, 3.14, -6.19], ["Cu", -15.17, 3.06, -3.75], ["Cu", -15.0, -2.94, -1.27], ["Cu", -3.06, 2.92, -3.73], ["Cu", -12.11, 0.16, -3.64], ["Cu", -12.08, 0.12, -1.19], ["Cu", -8.98, 3.26, -6.07], ["Cu", -9.04, 3.21, -3.65], ["Cu", -12.07, -5.97, 1.24], ["Cu", -12.08, -5.98, 3.69], ["Cu", -9.01, -2.93, -1.21], ["Cu", -9.1, -2.98, 1.21], ["Cu", -6.14, -0.05, -3.69], ["Cu", -6.08, 0.03, -1.22], ["Cu", -9.11, 9.23, -6.18], ["Cu", -8.98, 9.26, -3.72], ["Cu", -15.17, 3.02, -1.3], ["Cu", -18.09, -6.01, -11.15], ["Cu", -12.21, 6.19, -3.74], ["Cu", -12.1, 6.14, -1.36], ["Cu", -12.16, 0.14, 1.28], ["Cu", -15.09, -8.92, -8.55], ["Cu", -9.06, 3.1, -1.2], ["Cu", -12.07, -5.94, -11.05], ["Cu", -6.22, 5.89, -3.81], ["Cu", -8.9, -3.01, -13.58], ["Cu", -12.14, -12.02, -8.66], ["Cu", -11.9, -11.98, -6.27], ["Cu", -9.01, -9.12, -11.05], ["Cu", -9.0, -9.18, -8.49], ["Cu", -3.05, 3.2, -1.23], ["Cu", -6.12, -6.06, -11.0], ["Cu", -9.18, 3.01, -16.0], ["Cu", -9.06, 3.03, -13.6]]}, "run_times": ["relaxations with the learned potential PET-MAD, and not DFT, 5 runs (55 to 223 atoms): 43 to 1,428 s each on 4 vCPUs (AMD EPYC).", "PBEsol relaxation, in VASP, 5 runs (210 to 223 atoms): 1,087 to 12,319 s each on 32 vCPUs (AMD EPYC, Intel Xeon).", "r²SCAN single point with optical matrix elements, in VASP, 6 runs (210 to 223 atoms): 1,583 to 3,581 s each on 32 vCPUs (AMD EPYC, Intel Xeon).", "PBEsol single point with optical matrix elements, in VASP, 6 runs (210 to 223 atoms): 1,181 to 2,743 s each on 32 vCPUs (AMD EPYC, Intel Xeon).", "LDA single point with optical matrix elements, in VASP, 6 runs (210 to 223 atoms): 894 to 1,947 s each on 32 vCPUs (AMD EPYC, Intel Xeon)."]}